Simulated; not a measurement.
{"formula": "Co2RuIr2", "space_group": "P-3m1", "property": "magnetic ground state among collinear orders", "method": {"name": "r²SCAN", "program": "dft", "known_error": "On metals of V to Ni other than oxides and halides in our tests, it told rightly whether a magnet has a net moment or is an antiferromagnet in 82 of 96, made strong magnets' net moments 14% too large on average, and gave moments to 13 of 22 that have no magnetic order. Its competing phases and elements may have used any of our builds. Put on one zero, their energies agreed within 0.13 meV per atom in nine of ten, but about one magnetic run in fifty ended in another state."}, "notes": ["The moments are spins alone, and a site's is that within a sphere whose radius is about 0.4 of its atom's shortest bond.", "The values with spin–orbit coupling rest on a further run, with no atom moved and the spins started along c. All the others leave it out.", "r²SCAN puts the magnetic metals Cr, Fe and Co too low in energy beside many of their compounds, so one that has been made can seem unstable, most of all where that element is among its competing phases.", "Plain r²SCAN's moments in the antiferromagnetic metals that we tested were about right where the measured ones are large, but 1 to 2 μB too high where those are about 2 μB or less. Plain r²SCAN also gives moments, small or large, to many metals that have no magnetic order."], "caution": "Some of these results are doubtful; see the notes after them.", "values": {"magnetic_order": "antiferromagnetic", "kind_of_order_is_decided_in_this_method": false, "net_moment_μB_per_formula_unit": 0.0, "site_moments_μB": {"Co": [2.04, -2.04], "Ir": [0.12, -0.12]}, "with_spin_orbit": {"sizes_of_spin_moments_μB": {"Co": 2.04}}, "without_it_on_the_same_k_points": {"sizes_of_spin_moments_μB": {"Co": 2.04}}, "list_of_orders": [{"order": "the ground state's order (spins opposed in none of the Co–Co pairs at 2.42 Å and all at 8.81 Å)", "energy_meV_per_magnetic_atom": -0.9}, {"order": "parallel spins", "energy_meV_per_magnetic_atom": 0}, {"order": "spins opposed in 1/6 of the Co–Co pairs at 2.42 Å and 1/6 at 8.81 Å", "energy_meV_per_magnetic_atom": 125}, {"order": "spins opposed in 1/6 of the Co–Co pairs at 2.42 Å and 5/6 at 8.81 Å", "energy_meV_per_magnetic_atom": 129}, {"order": "spins opposed in all of the Co–Co pairs at 2.42 Å and none at 8.81 Å", "energy_meV_per_magnetic_atom": 314}]}, "structure": {"cell": {"a": 2.661, "c": 10.542}, "sites": [["Co", "2d", "1/3", "2/3", 0.4113], ["Ru", "1a", 0, 0, 0], ["Ir", "2d", "1/3", "2/3", 0.7913]], "relaxed_in": "r²SCAN", "starting_structure": "a calculated one from the Alexandria database"}, "ground_state": {"method": "r²SCAN", "program": "dft", "energy_above_hull_meV_per_atom": 62}, "notes_on_the_results": {"notes": ["By their coarse meshes of k-points, the list's energies can be several meV off.", "The magnetic order is undecided, since the lowest states are too close to rank with confidence. One of them has a net moment of 3.9 μB per formula unit, and the values are for another. Spins are parallel out to 8.76 Å, and opposed in all of the Co–Co pairs at 8.81 Å and in all at 9.20 Å. The spins form (001) layers 1.9 to 8.7 Å apart, two up and two down.", "This is the lowest state found from 12 collinear starts. The list's distances and energies, per Co, are from rougher runs with fewer k-points, on the structure relaxed from parallel spins. With the two compared states relaxed and with the full k-points, this state lies 2.0 meV per Co below parallel spins. The list leaves out further states, from +222 up."]}}